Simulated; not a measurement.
{"formula": "Mg4IrAg3", "space_group": "P4/mmm", "property": "orbital make-up of the electronic states", "method": {"name": "r²SCAN, with Löwdin's projections of the states", "program": "our DFT code", "known_error": "In our tests on 61 crystals, our DFT code and VASP agreed within 0.05 eV on a centre and 1 point on a share nine times in ten, but another choice of orbitals often changes a share by 10 to 60% of itself, and typically moves a centre by 0.1 eV, or by 0.3 for an early metal's d and 0.7 for a metal's p."}, "notes": ["Our DFT code projects the states on free atoms' orbitals, made orthogonal by Löwdin's method, and our own script averages over energy, so counts and shares are approximate.", "A shell's centre is the mean energy of the middle 80% of its filled states, over all its element's atoms, and its marks are the means around their 10% and 90% points. Its count includes its share of the bonds, so a formally empty shell has one too.", "Energies are from the Fermi level, and states are counted down to −12 eV. A shell may have gaps between its marks, so its centre is a mean and needn't be a level. Weight in a distant band can pull a mark far out, and the centre too.", "Densities of states are of both spins, and are converged to about 5%, except beside narrow peaks and in dips. Those at the Fermi level are averaged over about 0.1 eV, so beside a steep edge they take in its tail.", "These states are calculated without spin–orbit coupling, which would split Ir 5d."], "caution": "Some of these results are doubtful; see the notes after them.", "values": {"filled_shells": {"Ir 5d": {"electrons_per_atom": 8.7, "centre_eV": -2.16, "lower_mark_eV": -3.8, "upper_mark_eV": -1.0}, "Ag 4d": {"electrons_per_atom": 9.9, "centre_eV": -5.37, "lower_mark_eV": -6.0, "upper_mark_eV": -4.6}}, "states_at_the_fermi_level_per_eV_per_atom": 0.26, "mean_states_per_eV_per_atom_in_ranges_from_the_fermi_level": {"−1.5 to 0 eV": 0.46, "−0.3 to 0 eV": 0.28, "0 to 0.3 eV": 0.26, "0 to 1.5 eV": 0.27}, "shares_at_the_fermi_level_percent": {"Ir 5d": 13, "Ag 4d": 4, "the rest": 84}, "states_at_the_fermi_level_per_eV_per_atom_of_its_element": {"Ir 5d": 0.26, "Ag 4d": 0.025}}, "structure": {"cell": {"a": 3.212, "c": 13.252}, "sites": [["Mg", "2g", 0, 0, 0.1083], ["Mg", "2g", 0, 0, 0.3702], ["Ir", "1c", 0.5, 0.5, 0], ["Ag", "1d", 0.5, 0.5, 0.5], ["Ag", "2h", 0.5, 0.5, 0.2389]], "relaxed_in": "r²SCAN", "starting_structure": "a calculated one from the Alexandria database"}, "ground_state": {"method": "r²SCAN", "program": "our DFT code", "energy_above_hull_meV_per_atom": 0, "magnetic_order": "none"}, "notes_on_the_results": {"notes": ["Within 1.5 eV of the Fermi level the density of states, per eV and atom and averaged over about 0.1 eV, is highest (0.76) at −1.20 eV. Within 1.5 eV of the Fermi level it is lowest (0.25) at +0.40 eV.", "The rest of the states lies in shells that aren't named, such as most elements' outer s, or in no orbital, as between the atoms. At the Fermi level it is so large that the named shells are a poor description. Most metals' empty p shells aren't projected on, so their neighbours' counts and shares take in part of that weight."]}, "run_times": {"this_property": ["Our DFT code, r²SCAN single point with density of states (8 atoms, 363 k-points, 2,000-point k-mesh for the density of states): 40 s on 4 vCPUs (AMD EPYC)."]}}